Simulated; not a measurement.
{"formula": "Sr2PtBi2", "space_group": "C2/m", "property": "orbital make-up of the electronic states", "method": {"name": "r²SCAN+rVV10, with Löwdin's projections of the states", "program": "our DFT code", "known_error": "In our tests on 61 crystals, our DFT code and VASP agreed within 0.05 eV on a centre and 1 point on a share nine times in ten, but another choice of orbitals often changes a share by 10 to 60% of itself, and typically moves a centre by 0.1 eV, or by 0.3 for an early metal's d and 0.7 for a metal's p."}, "notes": ["Our DFT code projects the states on free atoms' orbitals, made orthogonal by Löwdin's method, and our own script averages over energy, so counts and shares are approximate.", "A shell's centre is the mean energy of the middle 80% of its filled states, over all its element's atoms, and its marks are the means around their 10% and 90% points. Its count includes its share of the bonds, so a formally empty shell has one too.", "Energies are from the Fermi level, and states are counted down to −12 eV, or −17 for Bi 6s and Bi 6p. A shell may have gaps between its marks, so its centre is a mean and needn't be a level. Weight in a distant band can pull a mark far out, and the centre too.", "Densities of states are of both spins, and are converged to about 5%, except beside narrow peaks and in dips. Those at the Fermi level are averaged over about 0.1 eV, so beside a steep edge they take in its tail.", "The rest of the states lies in shells that aren't named, such as most elements' outer s, or in no orbital, as between the atoms. Most metals' empty p shells aren't projected on, so their neighbours' counts and shares take in part of that weight.", "The empty d shell of Sr is projected on for the shares, and not for the counts.", "The d shell of Sr is wide enough to take in part of the neighbours' states, so its weight at the Fermi level can be too high.", "These states are calculated without spin–orbit coupling, which would split Bi 6p and Pt 5d."], "caution": "The crystal's structure or ground state is in some doubt; see the notes after the results.", "structure": {"cell": {"a": 11.762, "b": 4.796, "c": 12.106, "beta": 118.44}, "sites": [["Sr", "4i", 0.0029, 0, 0.3353], ["Sr", "4i", 0.183, 0, 0.1237], ["Pt", "4i", 0.2765, 0, 0.6605], ["Bi", "4i", 0.3402, 0, 0.4502], ["Bi", "4i", 0.4764, 0, 0.1267]], "relaxed_in": "r²SCAN+rVV10", "starting_structure": "a calculated one from the Alexandria database"}, "values": {"filled_shells": {"Pt 5d": {"electrons_per_atom": 9.3, "centre_eV": -2.97, "lower_mark_eV": -4.1, "upper_mark_eV": -1.5}, "Bi 6s": {"electrons_per_atom": 1.8, "centre_eV": -11.09, "lower_mark_eV": -11.9, "upper_mark_eV": -7.6}, "Bi 6p": {"electrons_per_atom": 4.1, "centre_eV": -2.61, "lower_mark_eV": -4.8, "upper_mark_eV": -0.6}}, "states_at_the_fermi_level_per_eV_per_atom": 0.37, "mean_states_per_eV_per_atom_in_ranges_from_the_fermi_level": {"−1.5 to 0 eV": 0.51, "−0.3 to 0 eV": 0.43, "0 to 0.3 eV": 0.42, "0 to 1.5 eV": 0.37}, "shares_at_the_fermi_level_percent": {"Bi 6p": 48, "Sr 4d": 26, "Pt 5d": 15, "Bi 6s": 3, "the rest": 8}, "states_at_the_fermi_level_per_eV_per_atom_of_its_element": {"Sr 4d": 0.23, "Pt 5d": 0.27, "Bi 6s": 0.032, "Bi 6p": 0.44}}, "ground_state": {"method": "r²SCAN+rVV10", "program": "our DFT code", "energy_above_hull_meV_per_atom": 51, "magnetic_order": "ferromagnetic", "kind_of_order_is_decided_in_this_method": false}, "notes_on_the_results": {"notes": ["Within 1.5 eV of the Fermi level the density of states, per eV and atom and averaged over about 0.1 eV, is highest (0.77) at the lower end of that range. Within 1.5 eV of the Fermi level it is lowest (0.29) at +0.55 eV.", "The remaining notes are on the crystal's structure and ground state.", "The magnetic order is undecided, since a rougher run with opposed spins, which are slight within the atomic spheres, ended near or below parallel spins and wasn't followed up. DFT often gives a metal weak moments that the real one lacks, so this one's may not be real."]}, "run_times": {"this_property": ["Our DFT code, r²SCAN+rVV10 single point with density of states, 2 runs (10 atoms, 8×8×8 k-mesh, 15×15×15 k-mesh for the density of states, spin-polarised): 4.6 to 5.0 min each on 16 vCPUs (AMD EPYC).", "Of these, the runs added for the analysis of the shells (methods run: r²SCAN+rVV10) used 74 vCPU-minutes.", "Of these, the runs added for the analysis of the Fermi level (methods run: r²SCAN+rVV10) used 80 vCPU-minutes.", "A calculation may also rest on runs that weren't added for it."]}}